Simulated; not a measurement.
{"formula": "Nd2TeO6", "space_group": "P2_12_12_1", "property": "orbital make-up of the electronic states", "method": {"name": "r²SCAN, with Löwdin's projections of the states", "program": "our DFT code", "known_error": "In our tests on 61 crystals, our DFT code and VASP agreed within 0.05 eV on a centre and 1 point on a share nine times in ten, but another choice of orbitals often changes a share by 10 to 60% of itself, and typically moves a centre by 0.1 eV, or by 0.3 for an early metal's d and 0.7 for a metal's p."}, "notes": ["Our DFT code projects the states on free atoms' orbitals, made orthogonal by Löwdin's method, and our own script averages over energy, so counts and shares are approximate.", "A shell's centre is the mean energy of the middle 80% of its filled states, over all its element's atoms, and its marks are the means around their 10% and 90% points. Its count includes its share of the bonds, so a formally empty shell has one too.", "What a shell has below the lowest energy that is counted, as in the 2s bands of N, O and F, is left out, so its count can be short.", "Energies are from the valence-band top, and states are counted down to −12 eV, or −17 for Te 5s. A shell may have gaps between its marks, so its centre is a mean and needn't be a level. Weight in a distant band can pull a mark far out, and the centre too.", "The shares of the highest filled and the lowest empty state are means over any states that are degenerate with them. Those within 0.3 eV can differ, since a flatter band nearby can outweigh that state.", "The rest of the states lies in shells that aren't named, such as most elements' outer s, or in no orbital, as between the atoms. At the lowest empty state it is so large that the named shells are a poor description. Most metals' empty p shells aren't projected on, so their neighbours' counts and shares take in part of that weight.", "The d shell of Nd is wide enough to take in part of the neighbours' states, so its weight in the filled states can be too high.", "These states are calculated without spin–orbit coupling, which would split Te 5p.", "The remaining notes are on the crystal's structure and ground state.", "Nd is calculated as trivalent, with its 4f electrons held in the core, so their moment and levels are left out. Its PAW file is pslibrary's, regenerated with an added f projector that was set by agreement with VASP.", "The gap in r²SCAN is usually too narrow, but the 4f levels that are left out, above all Pr's and Tb's, can really lie inside a wide gap, and make the real one narrower still.", "The ground state's values with spin–orbit coupling are our DFT code's without it, plus the changes that VASP finds in r²SCAN, since our DFT code can't add it with our PAW files that hold 4f electrons in the core."], "caution": "The crystal's structure or ground state is in some doubt; see the notes after the results.", "values": {"filled_shells": {"Nd 5d": {"electrons_per_atom": 1.1, "centre_eV": -2.29, "lower_mark_eV": -4.9, "upper_mark_eV": -0.8}, "Te 5s": {"electrons_per_atom": 0.7, "centre_eV": -8.63, "lower_mark_eV": -12.7, "upper_mark_eV": -8.4}, "Te 5p": {"electrons_per_atom": 1.2, "centre_eV": -4.76, "lower_mark_eV": -5.1, "upper_mark_eV": -4.1}, "O 2p": {"electrons_per_atom": 4.9, "centre_eV": -1.78, "lower_mark_eV": -4.6, "upper_mark_eV": -0.4}}, "shares_within_0.3_eV_of_the_valence_band_top_percent": {"O 2p": 96, "Nd 5d": 3, "the rest": 2}, "shares_within_0.3_eV_of_the_conduction_band_bottom_percent": {"O 2p": 33, "Te 5s": 25, "Nd 5d": 11, "the rest": 32}, "shares_of_the_highest_filled_state_percent": {"O 2p": 97, "Nd 5d": 1, "the rest": 2}, "shares_of_the_lowest_empty_state_percent": {"O 2p": 29, "Te 5s": 23, "Nd 5d": 7, "the rest": 41}}, "structure": {"cell": {"a": 5.445, "b": 9.352, "c": 10.219}, "sites": [["Nd", "4a", 0.0263, 0.1043, 0.4594], ["Nd", "4a", 0.0333, 0.2173, 0.8627], ["Te", "4a", 0.0423, 0.4954, 0.3565], ["O", "4a", 0.0687, 0.8511, 0.0229], ["O", "4a", 0.1651, 0.946, 0.2862], ["O", "4a", 0.1795, 0.6362, 0.2429], ["O", "4a", 0.1925, 0.6378, 0.8236], ["O", "4a", 0.2199, 0.1112, 0.0661], ["O", "4a", 0.2478, 0.5857, 0.4908]], "relaxed_in": "r²SCAN", "starting_structure": "a measured one from the Crystallography Open Database"}, "ground_state": {"method": "r²SCAN", "program": "our DFT code", "energy_above_hull_meV_per_atom": 0, "magnetic_order_without_4f_moments": "none"}, "notes_on_the_results": {"notes": ["The remaining notes are on the crystal's structure and ground state.", "Learned potentials relaxed some other structures of this formula and put them higher, and DFT didn't calculate them, so one may still be lower."]}, "run_times": {"this_property": ["Our DFT code, r²SCAN single point with density of states (36 atoms, 45 k-points, 360-point k-mesh for the density of states): 3.1 min on 16 vCPUs (AMD EPYC)."]}}